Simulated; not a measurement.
{"formula": "HgGe2S4", "space_group": "I4/m", "property": "spin–orbit splittings at the band edges", "method": {"name": "r²SCAN with spin–orbit coupling", "program": "dft", "known_error": "In our tests on 11 semiconductors with no atom heavier than tellurium, r²SCAN's split-off energies were typically 5% under the measured ones (in Carrier and Wei, arXiv:cond-mat/0403409), while its gaps are usually too narrow, and its spin splittings have had only one test against measurement (Sakano et al., arXiv:1205.3005)."}, "notes": ["The bands, and so the gap, were made self-consistent with spin–orbit coupling, with no atom moved.", "The crystal has an inversion, which with time reversal keeps every level twofold, so no band's spins are split.", "Coordinates of k are in the reciprocal axes of the conventional cell.", "The remaining notes are on the crystal's structure and ground state.", "The gap in r²SCAN+rVV10 is typically 20 to 30% too narrow, by our tests."], "structure": {"cell": {"a": 8.028, "c": 5.815}, "sites": [["Hg", "2a", 0, 0, 0], ["Ge", "4d", 0, 0.5, 0.25], ["S", "8h", 0.1918, 0.4132, 0]], "relaxed_in": "r²SCAN+rVV10", "starting_structure": "a calculated one from the Alexandria database"}, "values": {"r²SCAN_gap_without_the_coupling_eV": 1.55, "r²SCAN_gap_with_the_coupling_eV": 1.54, "valence_top_at": "zone-boundary point k = (1, 0, 0)", "conduction_bottom_at": "zone-boundary point k = (1, 0, 0)", "valence_spin_splitting_meV": 0, "valence_spin_splitting_coefficient_α_eV_Å": 0, "conduction_spin_splitting_meV": 0, "conduction_spin_splitting_coefficient_α_eV_Å": 0}, "ground_state": {"method": "r²SCAN+rVV10", "program": "dft", "energy_above_hull_meV_per_atom": 79, "magnetic_order": "none"}, "notes_on_the_results": {"notes": ["Without the coupling, neither edge is a threefold level that lies clear of the other bands, so no split-off energy is given.", "The remaining notes are on the crystal's structure and ground state.", "The crystal's strongest bonds, judged by their lengths, formed chains before its relaxation, and now form a three-dimensional network."]}, "run_times": {"this_property": ["r²SCAN single point, 2 runs (7 atoms): 6 s (45 k-points) and 11 s (256 k-points) on 4 vCPUs (Intel Xeon).", "r²SCAN single point with band energies, 2 runs (7 atoms, 45 k-points): 8 s (bands at 18 k-points) and 15 s (bands at 77 k-points) on 4 vCPUs (Intel Xeon).", "r²SCAN+SOC single point with band energies (7 atoms, 45 k-points, with a search for the band edges over many further k-points): 33 s on 16 vCPUs (Intel Xeon).", "Together these used 11 vCPU-minutes."]}}